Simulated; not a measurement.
{"title": "Dissociative adsorption, on bare Re(0001): SiMe₃(NMe₂) dissociates at its bond to NMe₂", "sort": "dissociative adsorption", "process": "Steps of this sort occur in an inhibitor's adsorption for area-selective deposition. These molecules and this surface are one of many combinations that were calculated for comparison, and need not be a working process.", "equation": "SiMe₃(NMe₂) → SiMe₃* + NMe₂*", "notation": "A star marks what is bound to the surface. Me is methyl and NMe₂ is dimethylamido.", "surface": "bare Re(0001)", "molecules": ["SiMe₃(NMe₂), (dimethylamino)trimethylsilane (DMATMS)"], "series": [{"series": "on several surfaces: SiMe₃(NMe₂) dissociates at its bond to NMe₂", "what_changes": "the surface", "here": "bare Re(0001)"}], "method": {"slab": "The slab was cut from the bulk crystal, with 4 atomic layers. The lowest 2 are held at the bulk's places. The cell has r²SCAN+rVV10's own lattice constants. For this record DFT relaxed all but the 32 held atoms of the slab's 64 (Re₆₄), in a periodic cell of 11.01 by 11.01 Å at 120° (1.05 nm²) that is 25 Å high.", "dft": "Plane-wave PAW DFT in our DFT code, with a cutoff of 510 eV (around which the plane waves fade out), a 3×3 mesh of k-points centred on Γ, Gaussian smearing of 0.2 eV and a dipole correction. Each gas is one molecule in a box, at the same cutoff. Structures were converged on r²SCAN+rVV10's own forces, to 0.03 eV/Å unless a doubt says otherwise, by our optimiser, in which a learned potential only chooses the next point. Each energy is then a single point with a search for lower electronic states, magnetic ones included. The values in rev-vdW-DF2 and RPBE are such single points on r²SCAN+rVV10's structures, and not those methods' own minima or saddles. RPBE has no dispersion term, so can put a state that dispersion binds, as it does a large adsorbed molecule, far too high.", "search": "Paths were searched with the potential PET-MAD (PET-MAD-S 1.6, learned from r²SCAN without spin), with D3(BJ) added. From 3 choices of reacting atoms it relaxed 336 poses with the bonds half made, tried to climb from 49 of them to saddles, and drove the bonds from 78 other starts, and found 1 path. The choices were of these sorts: over one Re atom; with the molecule's Si brought to a Re atom bonded to nine Re, and its N to a Re atom bonded to nine Re; with only the ligand brought to a Re atom bonded to nine Re. A second learned potential made 165 further searches for saddles and relaxed 200 poses of the adsorbed gas. 3 of the lowest paths were then tried in DFT. A path, or another reaction altogether, may exist.", "warnings": "The optimiser's points go through the program's interface for dynamics, which can warn of a trajectory's energy whenever the search jumps to an unrelated structure. A real change of electronic state at a given structure shows against its single point, and is then listed as a doubt."}, "known_errors": ["This sort of step missed our check against measurements. Against 10 barriers from the gas to the dissociation of H₂, CH₄ and NH₃ on elemental metals, derived from experiments, r²SCAN+rVV10 was off by 0.34 eV on average (55% of their mean size), and too low in 9. Of 24 differences over 0.3 eV between those cases, r²SCAN+rVV10 had the right sign in 24, and was off by 0.26 eV (35%) on average. Most of the references are for a rigid face, where ours relaxes. That of H₂ on Ru is on the way in from the gas, where ours is a later saddle. No precursor was checked.", "In 97 random steps of this kind, searched with one potential, a second search with twice the tries found a path more than 0.1 eV lower, or one with no barrier, in 16, where barriers averaged 0.9 eV. Three slower ones hadn't ended, and neither search can find a mechanism that wasn't among its routes.", "On our structures, mostly of non-metals, VASP's single points repeated 133 of r²SCAN+rVV10's barriers to 0.008 eV on average (1% of their mean size), and 159 reaction energies to 0.012 eV (1%). A finer k-mesh moved such values by under 0.01 eV on average (under 1%), and by 0.17 eV at most.", "Energies are electronic ones, extrapolated to no smearing, with no zero-point, thermal or entropy terms and no spin–orbit coupling. They hold for this slab and coverage, and the slab's size wasn't varied for this case."], "reacting_bonds": {"where_the_product's_search_began": "with the molecule's Si brought to a Re atom bonded to nine Re, and its N to a Re atom bonded to nine Re", "bonds_to_break": ["Si65–N79"], "pairs_that_the_search_drew_together": ["Si65–Re53", "N79–Re49"]}, "outcome": "No path for this step was found, so the barrier is unknown. One search ended thus: “It reacted in another way first.” The product is the lowest that a separate search with the potential found, relaxed by DFT.", "values": [{"quantity": "barrier", "definition": "No path was found.", "eV": null}, {"quantity": "adsorption energy", "definition": "The energy of the adsorbed complex less that of the reactants apart. It's negative where the gas binds, before it reacts. Only places near the reacting sites were searched.", "eV": {"r²SCAN+rVV10": -1.45, "rev-vdW-DF2": -1.12, "RPBE": 0.66}, "agreement": "The slab's 2 methods with dispersion agree on the sign, and span 0.33 eV, or 23% of r²SCAN+rVV10's value. RPBE, without dispersion, has the opposite sign to r²SCAN+rVV10."}, {"quantity": "reaction energy", "definition": "The energy of the surface after the step less that of the reactants apart. It's negative where the step releases energy.", "eV": {"r²SCAN+rVV10": -2.11, "rev-vdW-DF2": -1.66, "RPBE": 0.35}, "agreement": "The slab's 2 methods with dispersion agree on the sign, and span 0.45 eV, or 21% of r²SCAN+rVV10's value. RPBE, without dispersion, has the opposite sign to r²SCAN+rVV10."}], "states": {"about": "All of these are r²SCAN+rVV10's, unless a key names another method. An atom's number is its place in the cell, and a bonded neighbour is any atom within about 1.3 times the sum of the covalent radii, which at a saddle can be a mere contact. Energies count from the surface before the step, with any arriving gas far away. Where a molecule has no bound empty level, its LUMO is a state of its box. A d band's centre is taken from 10 eV below the Fermi level to 5 eV above. The dipole is the whole cell's, and is positive where its positive end is on top.", "in_order": [{"state": "the surface before the step", "is": "a minimum", "bonded_neighbours_Å": {"Re49": "9 Re at 2.62 to 2.75", "Re53": "9 Re at 2.62 to 2.75"}, "bader_charges_e": {"Re49": -0.08, "Re53": -0.08}, "work_function_eV": 5.12, "d_band_centres_from_the_fermi_level_eV": {"Re49": -0.62, "Re53": -0.62}, "dipole_e_Å": 0.11}, {"state": "the arriving gas", "is": "a molecule of SiC₅H₁₅N", "lengths_Å": {"Si65–N79": 1.73}, "bonded_neighbours_Å": {"Si65": "N79 1.73, C70 1.87, C66 1.87, C74 1.88", "N79": "C80 1.45, C78 1.45, Si65 1.73"}, "bader_charges_e": {"Si65": 3.02, "N79": -1.51}, "homo_lumo_gap_eV": {"r²SCAN+rVV10": 4.76}}, {"state": "the adsorbed complex", "is": "a minimum off the path, the lowest that was found with the gas whole, which may lie at another site", "energy_eV": -1.45, "lengths_Å": {"Si65–N79": 1.82, "N79–Re49": 2.42, "H67–Re52": 2.32}, "bonded_neighbours_Å": {"Re49": "N79 2.42, 9 Re at 2.69 to 2.78", "Re52": "9 Re at 2.62 to 2.78", "Si65": "N79 1.82, C70 1.86, C66 1.86, C74 1.88", "H67": "C66 1.11", "N79": "C80 1.48, C78 1.48, Si65 1.82, Re49 2.42"}, "bader_charges_e": {"Re49": 0.09, "Re52": -0.06, "Si65": 2.98, "H67": -0.01, "N79": -1.42, "sum over the atoms from the gas": -0.01}, "work_function_eV": 3.59, "dipole_e_Å": 1.0}, {"state": "the surface after the step", "is": "a minimum", "energy_eV": -2.11, "lengths_Å": {"Si65–N79": 5.48, "Si65–Re53": 2.6, "N79–Re49": 2.19}, "bonded_neighbours_Å": {"Re49": "N79 2.19, 9 Re at 2.68 to 2.83", "Re53": "Si65 2.60, 9 Re at 2.61 to 2.89", "Si65": "C74 1.91, C70 1.91, C66 1.92, Re53 2.60, Re57 2.65, Re56 2.65", "N79": "C78 1.47, C80 1.47, Re49 2.19, Re61 2.19"}, "bader_charges_e": {"Re49": 0.15, "Re53": -0.11, "Si65": 2.02, "N79": -1.13, "sum over the atoms from the gas": -0.61}, "work_function_eV": 3.76, "dipole_e_Å": 0.9, "other_bonds_since_the_reactants": "Re56–Si65, Re57–Si65 and Re61–N79 formed"}]}, "structures": {"about": "Positions in Å of the reacting groups and the atoms that hold them, with the vacuum along +z. The slab is periodic in its plane, so two bonded atoms may be printed a cell apart. The minima and saddles are r²SCAN+rVV10's.", "the surface before the step": "Re49 1.38 0.79 12.61; Re53 4.13 0.79 12.61; Re56 5.50 -1.59 12.61; Re57 -4.13 0.79 12.61; Re61 -1.38 0.79 12.61", "the surface after the step": "Re49 1.37 0.76 12.73; Re53 4.05 0.83 12.63; Re56 5.50 -1.62 12.70; Re57 6.94 0.83 12.69; Re61 9.67 0.77 12.68; Si65 5.42 0.09 14.72; C66 5.47 -1.73 15.33; H67 5.57 -2.59 14.63; H68 6.33 -1.84 16.00; H69 4.54 -1.93 15.87; C70 7.02 0.92 15.38; H71 7.86 1.17 14.69; H72 7.46 0.22 16.10; H73 6.75 1.86 15.86; C74 4.08 0.85 15.84; H75 3.98 1.93 15.70; H76 4.40 0.65 16.87; H77 3.10 0.39 15.68; C78 10.99 1.96 15.30; N79 11.00 0.78 14.42; C80 10.97 -0.38 15.33; H81 10.09 1.98 15.92; H82 11.01 2.92 14.74; H83 11.88 1.97 15.94; H84 10.99 -1.35 14.79; H85 10.06 -0.38 15.93; H86 11.85 -0.38 15.99"}, "run_times": ["search for the step's paths with the learned potential PET-MAD and D3(BJ), 2 runs (86 atoms): 7,654 to 13,083 s each on 16 vCPUs (AMD EPYC).", "first guesses at the step's saddles with the learned potential PET-MAD and D3(BJ), 2 runs (86 atoms): 376 to 390 s each on 16 vCPUs (AMD EPYC, Intel Xeon).", "searches for saddles and their ends with a learned potential, and not DFT, 6 runs (86 atoms): 11 to 527 s each on one shared H100.", "turning groups about their bonds, with no energies, 2 runs: 2 to 3 s each on 4 vCPUs (AMD EPYC).", "relaxations with a learned potential, and not DFT, 3 runs (86 atoms): 36 to 48 s each on one shared H100.", "checks of the proposed structures with the learned potential PET-MAD and D3(BJ), 3 runs (86 atoms): 16 to 181 s each on 8 vCPUs (AMD EPYC, Intel Xeon).", "r²SCAN+rVV10 relaxation in our DFT code, with the learned potential PET-MAD choosing the steps, 10 runs (64 to 86 atoms): 89 to 440 s each on 16 vCPUs (AMD EPYC, AMD EPYC 9755, Intel Xeon, Intel Xeon 6975P-C).", "r²SCAN+rVV10 single point in our DFT code, with a search for lower electronic states, 10 runs (64 to 86 atoms): 499 to 1,579 s each on 16 vCPUs (AMD EPYC, AMD EPYC 9755, Intel Xeon, Intel Xeon 6975P-C).", "r²SCAN+rVV10 relaxation of a molecule in our DFT code, with the learned potential PET-MAD choosing the steps (22 atoms): 36 s on 8 vCPUs (AMD EPYC).", "r²SCAN+rVV10 single point of a molecule in our DFT code, with a search for lower electronic states (22 atoms): 35 s on 8 vCPUs (AMD EPYC).", "r²SCAN+rVV10 search for saddles and their ends in our DFT code, with the learned potential PET-MAD choosing the steps, 2 runs (86 atoms): 7,206 to 17,112 s each on 16 vCPUs (AMD EPYC, Intel Xeon).", "search for the lowest product with the learned potential PET-MAD and D3(BJ) (86 atoms): 385 s on 16 vCPUs (AMD EPYC).", "rev-vdW-DF2 single point of a molecule in our DFT code, with a search for lower electronic states (22 atoms): 20 s on 8 vCPUs (AMD EPYC).", "RPBE single point of a molecule in our DFT code, with a search for lower electronic states (22 atoms): 12 s on 8 vCPUs (AMD EPYC).", "rev-vdW-DF2 single point in our DFT code, with a search for lower electronic states, 4 runs (64 to 86 atoms): 299 to 375 s each on 16 vCPUs (AMD EPYC, Intel Xeon).", "RPBE single point in our DFT code, with a search for lower electronic states, 4 runs (64 to 86 atoms): 302 to 1,212 s each on 16 vCPUs (AMD EPYC, AMD EPYC 9755, Intel Xeon).", "r²SCAN+rVV10 force constants by finite differences in our DFT code, 4 runs (64 to 86 atoms): 922 to 1,912 s each on 16 vCPUs (AMD EPYC, Intel Xeon).", "r²SCAN+rVV10 force constants by finite differences in our DFT code (22 atoms): 260 s on 8 vCPUs (AMD EPYC)."]}